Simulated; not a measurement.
{"formula": "Cs2Cu2Sb2Se5", "space_group": "P-1", "property": "relaxed structure and formation energy", "method": {"name": "r²SCAN+rVV10", "program": "dft"}, "notes": ["A learned potential took the relaxation's first steps, and DFT finished it. No distortion of lower symmetry was looked for, except any that an order of spins or orbitals brings, so the crystal may be unstable against one.", "The values with spin–orbit coupling rest on a further run, with no atom moved. All the others leave it out.", "The hull is built from a list of measured and predicted phases of these elements, in the same method. Most of those were relaxed by a learned potential and then loosely by DFT, which in a few left the potential's cell as it was.", "In our tests the cohesive energies of 22 transition metals missed by 0.4 eV per atom on average, and a compound carries its elements' errors in proportion.", "A label such as Cs1 counts that element's sites, in the structure's order.", "The formation energy is relative to bcc Cs, fcc Cu, rhombohedral Sb and trigonal Se.", "Our list of phases has no other structure of this formula, so none was compared.", "r²SCAN+rVV10 puts Cu's and Ag's filled d levels too high, so such a compound's gap is typically 0.6 to 1.1 eV too narrow, and can close."], "values": {"formation_energy_eV_per_atom": -0.657, "energy_above_hull_meV_per_atom": 6, "cohesive_energy_eV_per_atom": 3.29, "band_gap_eV": 0.95, "gap_is_direct": false, "least_direct_gap_eV": 1.0, "density_g_per_cm3": 5.16, "volume_Å3_per_atom": 30.17, "magnetic_order": "none", "formation_energy_with_spin_orbit_eV_per_atom": -0.654, "band_gap_with_spin_orbit_eV": 0.93, "least_direct_gap_with_spin_orbit_eV": 0.98, "dimensions_of_bonding": 3, "is_polar": false, "nearest_neighbours_Å": {"Cu–Se": 2.41, "Sb–Se": 2.52, "Cs–Se": 3.5}, "neighbours": {"Cs1": "9 Se (8 at 3.50 to 3.90 and 1 at 4.40 Å), 2 Cu at 4.00 and 4.06 Å and 1 Sb at 4.30 Å", "Cs2": "8 Se at 3.65 to 3.97 Å and 1 Cu at 3.95 Å", "Cu1": "4 Se at 2.43 to 2.53 Å and 2 Cu at 2.62 and 2.65 Å [CuSe₄ tetrahedron, angles 99 to 118°]", "Cu2": "4 Se at 2.41 to 2.64 Å, 1 Cu at 2.62 Å and 1 Sb at 3.04 Å [CuSe₄, with angles of 96 to 134°]", "Sb1": "3 Se (1 at 2.52, 1 at 2.55 and 1 at 2.65 Å) [SbSe₃ trigonal pyramid]", "Sb2": "4 Se (3 at 2.61 to 2.67 and 1 at 3.25 Å) and 2 Cu at 3.04 and 3.26 Å [SbSe₄, with angles of 81 to 160°]", "Se1": "1 Cu at 2.43 Å, 2 Sb at 2.55 and 3.25 Å and 3 Cs (1 at 3.54, 1 at 3.65 and 1 at 3.78 Å)", "Se2 and Se5": "3 Cu at 2.48 to 2.64 Å, 1 Sb at 2.61 to 2.62 Å and 3 Cs at 3.50 to 3.97 Å", "Se3": "2 Sb at 2.65 and 2.67 Å (95° apart) and 4 Cs (1 at 3.69, 2 at 3.74 and 1 at 3.91 Å)", "Se4": "1 Cu at 2.41 Å, 1 Sb at 2.52 Å (Cu–Se–Sb 82°) and 4 Cs (3 at 3.64 to 3.76 and 1 at 4.40 Å)"}, "shortest_distances_of_other_pairs_Å": {"Sb–Sb": 3.49}, "lowest_mixture_of_other_formulas": [{"formula": "CsSbSe2", "space_group": "P2_1/c", "share_of_atoms": 0.364, "formation_energy_eV_per_atom": -0.848, "structure_is_from": "the Materials Project"}, {"formula": "Cs3Sb5Se9", "space_group": "C2/m", "share_of_atoms": 0.309, "formation_energy_eV_per_atom": -0.692, "structure_is_from": "the Materials Project"}, {"formula": "CsCu3Se3", "space_group": "Pm-3n", "share_of_atoms": 0.255, "formation_energy_eV_per_atom": -0.552, "structure_is_from": "Alexandria"}, {"formula": "Cu", "share_of_atoms": 0.073}], "energy_above_that_mixture_meV_per_atom": 6}, "measured": ["Measured at an unlisted temperature: a = 7.645 Å, b = 8.768 Å, c = 10.264 Å, α = 91.97°, β = 92.07° and γ = 103.05° (Chen et al., Journal of Solid State Chemistry 147, 132, 1999; COD 1520941). The relaxed volume is 0.8% smaller. In the measured cell, the relaxed fractional coordinates put every atom within 0.10 Å of its measured place. One Sb atom's nearest Cu in the measured crystal lies at 3.15 Å, and in the relaxed one those two lie 3.04 Å apart. Either the calculation or the measurement may be at fault, since published coordinates are often much less sure than the cell.", "Measured: volume 30.42 Å³/atom (diffraction)."], "structure": {"cell": {"a": 7.589, "b": 8.762, "c": 10.285, "alpha": 91.85, "beta": 92.28, "gamma": 103.56}, "sites": [["Cs", "2i", 0.2354, 0.4467, 0.386], ["Cs", "2i", 0.2366, 0.302, 0.9041], ["Cu", "2i", 0.0947, 0.9913, 0.6094], ["Cu", "2i", 0.3734, 0.8691, 0.5719], ["Sb", "2i", 0.3006, 0.856, 0.8813], ["Sb", "2i", 0.3187, 0.9215, 0.2617], ["Se", "2i", 0.0161, 0.1154, 0.1862], ["Se", "2i", 0.0718, 0.8001, 0.4221], ["Se", "2i", 0.2434, 0.6793, 0.0872], ["Se", "2i", 0.3498, 0.6538, 0.7149], ["Se", "2i", 0.4155, 0.16, 0.6092]], "relaxed_in": "r²SCAN+rVV10", "before_relaxation": {"source": "a measured one from the Crystallography Open Database", "space_group": "P-1", "cell": {"a": 7.645, "b": 8.768, "c": 10.264, "alpha": 91.97, "beta": 92.07, "gamma": 103.05}, "sites": [["Cs", "2i", 0.2359, 0.4433, 0.3871], ["Cs", "2i", 0.2368, 0.3047, 0.9064], ["Cu", "2i", 0.0969, 0.993, 0.6141], ["Cu", "2i", 0.3722, 0.8595, 0.5676], ["Sb", "2i", 0.2998, 0.8592, 0.8838], ["Sb", "2i", 0.3143, 0.9196, 0.2614], ["Se", "2i", 0.0128, 0.118, 0.1831], ["Se", "2i", 0.073, 0.7992, 0.4202], ["Se", "2i", 0.2445, 0.684, 0.0882], ["Se", "2i", 0.356, 0.6566, 0.7222], ["Se", "2i", 0.4195, 0.1592, 0.6147]]}}, "notes_on_the_results": {"notes": ["Through its 4 Se, Cu1 shares edges with 2 Cu and 1 Sb, and corners with 2 Cu (Cu–Se–Cu 118 to 122°) and 3 Sb. Through its 4 Se, Cu2 shares edges with 2 Cu and 1 Sb, and corners with 2 Cu (Cu–Se–Cu 118 to 122°) and 2 Sb. Through its 3 Se, Sb1 shares corners with 2 Cu and 2 Sb (Sb–Se–Sb 95 to 155°). Through its 4 Se, Sb2 shares edges with 2 Cu, and corners with 3 Cu and 2 Sb (Sb–Se–Sb 95 to 155°). That count leaves out Cs.", "No moments survive from a start with parallel spins.", "The band gap is indirect, from the zone-boundary point k = (0, 0, 0.5) to a point near k = (0.12, 0.02, 0.21). At their nearest, the two edges' k-points lie 0.20 Å⁻¹ apart. The least direct gap lies at a point near k = (0, 0.33, 0.08). Here k is in the reciprocal axes of the conventional cell."], "on_the_method": {"known_error": "On compounds with a large volume per atom in our tests, it missed measured formation enthalpies by 0.06 eV per atom and volumes by 1.7% on average. Its competing phases and elements may have used any of our builds. Put on one zero, their energies agreed within 0.13 meV per atom in nine of ten, but about one magnetic run in fifty ended in another state."}}, "run_times": {"relaxation_and_ground_state": ["The learned potential PET-MAD, first guess at the structure, which DFT may not use (22 atoms): 15 s on 4 vCPUs (AMD EPYC).", "r²SCAN+rVV10 single point, 4 runs (22 atoms): from 12 s (24 k-points) to 38 s (96 k-points) on 16 vCPUs (AMD EPYC), summing to 97 s.", "r²SCAN+rVV10 relaxation (22 atoms, 32 k-points, 8 steps): 41 s on 16 vCPUs (AMD EPYC).", "r²SCAN+rVV10 single point with band energies, 3 runs (22 atoms, 36 k-points): from 19 s (bands at 15 k-points) to 62 s (bands at 132 k-points) on 16 vCPUs (AMD EPYC), summing to 1.8 min.", "r²SCAN+rVV10+SOC single point with band energies (22 atoms, 24 k-points, bands at 15 k-points): 53 s on 16 vCPUs (AMD EPYC).", "Together these used 81 vCPU-minutes."]}}